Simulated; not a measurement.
{"formula": "BaSmCuS3", "space_group": "Cmcm", "property": "electric field gradients and quadrupole couplings", "method": {"name": "r²SCAN", "program": "our DFT code", "known_error": "In our tests on 74 crystals, 83 quadrupole couplings of various elements lay typically 10% from the measured ones, and within 25% four times in five, though small ones can be far off."}, "notes": ["The gradients are for atoms at rest. Vzz is the tensor's principal value of largest size. A coupling is the size of eQVzz/h, for the isotope's tabulated quadrupole moment Q (Stone, IAEA, INDC(NDS)-0833, 2021). A site's number counts its element's sites in the structure's order.", "Any hyperfine field from the 4f moments of Sm is left out.", "The remaining notes are on the crystal's structure and ground state.", "Sm is calculated as trivalent, with its 4f electrons held in the core, so their moment and levels are left out. Its PAW file is pslibrary's, regenerated with an added f projector that was set by agreement with VASP.", "Sm's empty 4f level may really lie below the conduction band, and narrow the gap.", "r²SCAN puts Cu's and Ag's filled d levels too high, so such a compound's gap is typically 0.6 to 1.1 eV too narrow, and can close."], "caution": "Some of these results are doubtful; see the notes after them.", "structure": {"cell": {"a": 4.057, "b": 13.561, "c": 10.436}, "sites": [["Ba", "4c", 0, 0.2557, 0.25], ["Sm", "4a", 0, 0, 0], ["Cu", "4c", 0, 0.5317, 0.25], ["S", "4c", 0, 0.9331, 0.25], ["S", "8f", 0, 0.367, 0.5693]], "relaxed_in": "r²SCAN", "starting_structure": "a calculated one from the Open Quantum Materials Database"}, "values": {"sites": {"Ba": {"Vzz_1e21_V_per_m2": 2.72, "asymmetry": 0.56, "isotope": "137Ba", "quadrupole_coupling_size_MHz": 15.5, "highest_NQR_line_MHz": 8.16}, "Sm": {"Vzz_1e21_V_per_m2": null}, "Cu": {"Vzz_1e21_V_per_m2": -1.49, "asymmetry": 0.54, "Vzz_axis": "along c", "isotope": "63Cu", "quadrupole_coupling_size_MHz": 7.92, "highest_NQR_line_MHz": 4.14}, "S1": {"Vzz_1e21_V_per_m2": 4.81, "asymmetry": 0.9, "isotope": "33S", "quadrupole_coupling_size_MHz": 8.07, "highest_NQR_line_MHz": 4.54}, "S2": {"Vzz_1e21_V_per_m2": 4.68, "asymmetry": 0.05, "isotope": "33S", "quadrupole_coupling_size_MHz": 7.85, "highest_NQR_line_MHz": 3.93}}}, "ground_state": {"method": "r²SCAN", "program": "our DFT code", "energy_above_hull_meV_per_atom": 0, "magnetic_order_without_4f_moments": "none"}, "notes_on_the_results": {"notes": ["In 10²¹ V/m², Vzz comes out as +2.94 (asymmetry 0.02) at Sm. That isn't given as a value, since the 4f electrons are frozen as a round shell, which leaves out their own gradient.", "By Löwdin's projections, Cu's d orbitals hold 9.77 electrons, and dxy + dx²−y² − (dxz + dyz)/2 − dz² is +0.02, with z along the axis of Vzz. These counts move charge from anions to cations, so they compare only between sites with like neighbours, and to about 0.03 electron. A positive imbalance makes Vzz more positive, but uneven p orbitals, which aren't counted, often outweigh it.", "Where the asymmetry is near 1, Vzz's sign and axis say little.", "The remaining notes are on the crystal's structure and ground state.", "Learned potentials relaxed some other structures of this formula and put them higher, and DFT didn't calculate them, so one may still be lower."]}, "run_times": {"this_property": ["Our DFT code, r²SCAN single point with electric field gradients (12 atoms, 144 k-points): 20 s on 4 vCPUs (AMD EPYC).", "Our DFT code, r²SCAN single point (12 atoms, 144 k-points): 31 s on 4 vCPUs (AMD EPYC).", "Together these used 3.4 vCPU-minutes."]}}